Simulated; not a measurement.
{"defect": "Zn in place of Al", "place": "1.3 Å into the amorphous Al₂O₃ from interface 2, amorphous InGa₃Zn₂O₈ over amorphous Al₂O₃", "stack": "amorphous Al₂O₃ on amorphous InGa₃Zn₂O₈", "series": ["Zn on the Al site of amorphous Al₂O₃ in a stack of amorphous Al₂O₃ on amorphous InGa₃Zn₂O₈, by its depth at interface 2, amorphous InGa₃Zn₂O₈ over amorphous Al₂O₃"], "model": "The clean cell has 270 atoms and is 11.0 × 11.0 Å in the plane. It repeats 14 Å of amorphous InGa₃Zn₂O₈ and 11 Å of amorphous Al₂O₃, with no vacuum. The periodic stack has 14 Å of amorphous InGa₃Zn₂O₈ and 11 Å of amorphous Al₂O₃, with two abrupt interfaces and no hydrogen. Both glasses were melted and quenched together, with walls to keep their cations from mixing, on the learned potential NEP89, and then annealed on the learned potential PET-MAD, while a restraint kept the layers from polarising along the normal. This one was chosen from 8 that r²SCAN relaxed, by their energies, gaps, built-in fields and odd coordinations. It was quenched as InGaZnO₄, and Ga then replaced half of the In, evenly in depth and on the sites with fewer neighbours. r²SCAN aged it by keeping whichever of 1022 local disturbances lowered it, and relaxed its atoms and its period at a fixed area. The glass rearranged on that replacement, with atoms moving by up to 2.2 Å, so a site may have other neighbours than in the InGaZnO₄ stack. It is one model of many possible local structures.", "method": "Plane-wave PAW DFT in our DFT code, with waves that fade out about a cutoff of 510 eV and end at 561, the one k-point (¼, ¼, ¼) and 0.01 eV of Gaussian smearing. The meta-GGA r²SCAN and the screened hybrid HSE06 each relaxed all the atoms, at a fixed lattice. The learned potential PET-MAD, which knows no charge, relaxed 52 starts near this site and proposed 16 forms. Rough neutral single points, and then the relaxed states' orbitals, suggested which charges could be stable with the Fermi level between about 0.0 and 4.5 eV on HSE06's scale below. No charge past ±4 was tried, nor past ±2 in a cell that differs from the clean one only by an O atom or an added H. r²SCAN relaxed the likeliest forms, and some that were built by rule, with the charge +1, 0 or −1. In each charge that it held, it also relaxed any new form among the lowest two that another learned potential found from those forms and 32 or more distortions. That search had two rounds, whose starts and forms are counted together, repeats included. The second had more and other distortions, and handed up to twice as many forms to r²SCAN. HSE06 relaxed the lowest of them and further starts, with the charge +1, 0 or −1. Each charge's lowest state was then solved again, in every functional, with a free spin and a search for lower electronic states. A charge counts only if it stays at the defect. Its periodic images are removed by this study's own solution of Komsa and Pasquarello's model, with a Gaussian charge and a fitted dipole between layers of calculated permittivity, lined up at the far atoms. As a check, HSE06 relaxed each state again in a cell of twice the area, without that search. A layer's band edges are calculated apart, in the same functional on a k-mesh, and lined up by the potential at its inner atoms. They are the bulk material's, and lack a thin layer's confinement, though a monolayer's are those of the lone sheet. A crystal's have r²SCAN's shift from spin–orbit coupling, which nothing else has, and a glass's lie in the tails of its bands. No energy has vibrations or temperature.", "known_errors": "Against 10 measured levels of dangling bonds at Si and SiC under SiO₂, HSE06 was 0.58 eV off on average (28% of the gap). That failed our check, as it did no better between like cases than predicting no change. On Si its +1/0 levels were on average 0.31 eV too low (28%), and its 0/−1 levels 0.13 eV too high (12%). On SiC those of a C adatom over a second-layer C, which may not be the measured centre, were 2.01 eV too high (62%). Against 46 measured levels of main-group defects in bulk crystals, placed in the middle of such stacks' channels, HSE06 gave a value for 43, and was 0.13 eV off on average (7% of the gap). That missed our marks, but beat predicting no change between like cases. Against 24 measured levels of transition metals placed likewise, HSE06 was 0.18 eV off on average (13% of the gap). That passed our check. Against 9 measured levels in insulators, which are less surely assigned, HSE06 gave a value for 7, and was 0.54 eV off on average (8% of the insulator's calculated gap), mostly too low. That missed our marks, but beat predicting no change between like cases. Against 36 measured valence offsets at insulators, HSE06 was 0.73 eV off on average (36% of their size), mostly too low. That missed our marks, but beat predicting no change between like cases. HSE06's isotropic hyperfine couplings were a median of 22% from 9 measured ones. That missed our marks, but beat predicting no change between like cases. A 4×4 k-mesh moved r²SCAN's formation energies of seven defects by up to 0.03 eV (about 1%) in a stack on Si that is 12 Å wide, and a Si vacancy's by 0.18 eV (about 5%) in one of 11 Å. The search for forms had one round unless the method says two, and it can miss a lower one, above all in a glass. After one round, a harder search put some charge over 0.1 eV lower in r²SCAN in 18 of 70 random defects, by 0.55 eV on average (19% of those formation energies) and up to 1.3. After two, a third round did so in 8 of 50 others, by 0.47 eV on average (23% of those formation energies) and up to 1.0. A state with fewer than two unpaired electrons had our DFT code's light search for lower electronic states, and its standard one lowered none of 180 such states. In 139 defects, VASP's r²SCAN levels on the same structures differed by 0.02 eV on average (0.8% of the first layer's HSE06 gap).", "notes": ["In HSE06's charge +1 the stack's own anions have bonded to each other (O212–O269), which takes two holes. A level that makes such a bond may be the stack's own, and the search reaches it beside only some defects.", "The defect may have further levels in its own layer's wider gap, since a charge whose orbital lies in the bands of amorphous InGa₃Zn₂O₈ can't be kept on it here.", "A level within about 1 eV of an edge of amorphous Al₂O₃ may be that of a carrier which the glass traps by itself, beside the defect.", "In HSE06 the valence band of amorphous Al₂O₃ reaches into the gap of amorphous InGa₃Zn₂O₈, to 0.35 eV, so a level or a Fermi level under that lies in that band."], "conventions": "Edges, levels and orbitals count from each functional's own valence edge of amorphous InGa₃Zn₂O₈, where that layer comes nearest to the defect. A formation energy has the Fermi level there, and exchanges atoms with hcp Zn and fcc Al. A solid element has its r²SCAN structure, a dense k-mesh, and no spin unless it's Cr, Mn, Fe, Co or Ni. A hybrid's energy for a metal is a doubtful zero, as the program often warned there of an unstable state, and its search lowered Co and Ni by 0.1 to 0.3 eV an atom. Atoms keep their numbers in the clean stack. The near atoms' places count from the defect's centre, with z across the layers. Each is at its periodic image nearest that, so a bond may cross the cell's edge. An IAO charge is an atom's charge in our DFT code's intrinsic atomic orbitals. A distortion includes any shift of whole layers against each other, which so small a cell can exaggerate.", "the_site_in_the_clean_stack_in_HSE06": {"atoms": [{"atom": "Al170", "bonds_angstrom": ["O 1.723", "O 1.750", "O 1.765", "O 1.780"], "bond_angles_degrees": [94.8, 100.0, 102.8, 113.4, 119.6, 127.5], "iao_charge": 1.29}]}, "band_edges_eV": {"HSE06": {"amorphous InGa₃Zn₂O₈": {"valence": 0.0, "conduction": 2.86}, "amorphous Al₂O₃": {"valence": 0.35, "conduction": 5.79}}, "HISS": {"amorphous InGa₃Zn₂O₈": {"valence": 0.0, "conduction": 3.81}, "amorphous Al₂O₃": {"valence": 0.31, "conduction": 6.82}}, "TASK": {"amorphous InGa₃Zn₂O₈": {"valence": 0.0, "conduction": 2.71}, "amorphous Al₂O₃": {"valence": 0.25, "conduction": 6.36}}, "r²SCAN": {"amorphous InGa₃Zn₂O₈": {"valence": 0.0, "conduction": 1.71}, "amorphous Al₂O₃": {"valence": 0.31, "conduction": 4.69}}}, "lowest held charges as the Fermi level rises through the gap of amorphous InGa₃Zn₂O₈": {"HSE06": ["+1", "0", "−1"], "HISS": ["+1", "−1"], "TASK": ["0", "−1"], "r²SCAN": ["0", "−1"]}, "charge_transition_levels": [{"charges": "+1/0", "eV": {"HSE06": 0.88, "TASK": -0.74}, "against amorphous InGa₃Zn₂O₈": {"in the gap": ["HSE06"], "under the valence edge": ["TASK"]}, "in_HSE06": {"both_charges_can_be_the_lowest": true, "note": "The two charges differ in their bonds, so the distortion and any relaxation energy include that rebonding, which may have a barrier.", "from the edges of amorphous InGa₃Zn₂O₈, eV": {"over_valence": 0.88, "under_conduction": 1.98}, "from the edges of amorphous Al₂O₃, eV": {"over_valence": 0.53, "under_conduction": 4.91}}}, {"charges": "0/−1", "eV": {"HSE06": 1.0, "TASK": 0.19, "r²SCAN": 0.34}, "against amorphous InGa₃Zn₂O₈": {"in the gap": ["HSE06", "TASK", "r²SCAN"]}, "in_HSE06": {"both_charges_can_be_the_lowest": true, "note": "The two charges differ in their bonds, so the distortion and any relaxation energy include that rebonding, which may have a barrier.", "from the edges of amorphous InGa₃Zn₂O₈, eV": {"over_valence": 1.0, "under_conduction": 1.86}, "from the edges of amorphous Al₂O₃, eV": {"over_valence": 0.65, "under_conduction": 4.79}}}], "U = E(q+1) + E(q−1) − 2E(q), in eV, by q": {"0": {"HSE06": 0.12, "TASK": 0.94}}, "charge_states": [{"charge": "+1", "formation_energy_eV": {"HSE06": 5.25, "HISS": 4.92}, "in_HSE06": {"net_spin_moment_mu_B": 0, "atoms": [{"atom": "Zn271", "bonds_angstrom": {"O69": 1.852, "O97": 1.881, "O252": 1.995}, "bond_angles_degrees": [91.6, 97.8, 146.6], "iao_charge": 1.53}, {"atom": "O82", "bonds_angstrom": {"Al172": 1.903, "Al153": 1.923, "Al176": 2.054, "Al171": 2.131}, "bond_angles_degrees": [88.1, 89.3, 95.7, 96.5, 97.1, 172.6], "iao_charge": -0.87, "iao_charge_in_the_clean_stack": -0.87}, {"atom": "Al149", "bonds_angstrom": {"O105": 1.735, "O204": 1.756, "O134": 1.762, "O130": 1.771}, "bond_angles_degrees": [92.9, 95.4, 114.5, 114.8, 116.6, 118.9], "iao_charge": 1.31, "iao_charge_in_the_clean_stack": 1.29}, {"atom": "O123", "bonds_angstrom": {"Al162": 1.734, "Al175": 1.75}, "bond_angles_degrees": [116.6], "iao_charge": -0.93, "iao_charge_in_the_clean_stack": -0.89}, {"atom": "Al142", "bonds_angstrom": {"O111": 1.748, "O139": 1.778, "O207": 1.803, "O197": 1.822}, "bond_angles_degrees": [95.3, 96.8, 110.8, 114.0, 115.3, 125.8], "iao_charge": 1.37, "iao_charge_in_the_clean_stack": 1.32}, {"atom": "Al146", "bonds_angstrom": {"O225": 1.782, "O133": 1.823, "O115": 1.827, "O113": 1.828}, "bond_angles_degrees": [81.4, 93.5, 102.2, 106.6, 111.8, 156.8], "iao_charge": 1.38, "iao_charge_in_the_clean_stack": 1.35}, {"atom": "O213", "bonds_angstrom": {"Al167": 1.784, "Al189": 1.874, "Al186": 1.945}, "bond_angles_degrees": [94.0, 114.2, 121.1], "iao_charge": -0.88, "iao_charge_in_the_clean_stack": -0.85}, {"atom": "Al162", "bonds_angstrom": {"O222": 1.707, "O123": 1.734, "O207": 1.765, "O269": 1.861}, "bond_angles_degrees": [85.2, 90.6, 104.7, 111.4, 131.2, 136.0], "iao_charge": 1.31, "iao_charge_in_the_clean_stack": 1.33}], "new_bonds_angstrom": {"O69–Zn271": 1.85, "O82–Al176": 2.05, "O97–Zn271": 1.88, "O212–O269": 1.44, "O252–Zn271": 1.99}, "broken_bonds_angstrom": {"O82–Al149": 2.68, "O123–Al142": 3.16, "Al146–O213": 2.69, "Al162–O212": 2.73, "Al165–O222": 2.83}, "largest_move_of_a_host_atom_angstrom": {"within 5 Å": 1.1, "beyond": 0.41}, "included_correction_for_periodic_images_eV": 0.0, "near_atoms_angstrom": {"Zn271": [-0.2, 0.18, 0.09], "O252": [0.43, -1.44, 1.07], "O69": [0.96, 1.27, 1.04], "O97": [-1.99, -0.35, -0.17], "O269": [-0.13, 0.13, -2.6], "O222": [-1.05, 2.07, -1.24], "In27": [2.3, -0.23, 1.7], "Al162": [0.31, 1.91, -2.26], "O123": [1.91, 1.31, -1.96], "Al165": [-2.48, -0.3, -1.83], "Zn51": [-0.28, -1.2, 2.95], "Ga9": [-2.82, -0.15, 1.53], "In26": [-0.15, 2.11, 2.63], "Al144": [1.34, -0.96, -3.01], "O235": [2.5, -1.55, -1.77], "O93": [-2.19, 1.4, 2.41], "Al187": [-2.76, -2.95, -0.51], "Al175": [2.99, 1.22, -3.33], "O207": [0.56, 3.36, -3.24], "O197": [0.79, 4.79, -0.95], "Al142": [1.77, 4.43, -2.44], "O139": [3.47, 4.01, -2.1], "Al189": [-0.17, 3.28, -4.94], "Al176": [1.21, 0.2, -5.87], "O111": [2.14, -5.19, -3.45], "Al167": [-1.58, -4.88, -4.61], "O213": [-0.75, 4.92, -5.64], "Al171": [-1.22, -0.56, -7.65], "O82": [0.78, 0.16, -7.88], "Al186": [1.03, 5.46, -6.21], "Al172": [1.36, -1.62, -8.21], "Al153": [2.47, 1.01, -8.19], "O115": [-2.77, 4.09, -7.92], "O113": [-0.78, 3.13, -8.8], "O134": [-1.55, -0.09, -9.43], "O133": [0.51, -5.48, -7.95], "Al146": [-1.15, 4.85, -8.3], "O204": [1.15, -1.26, -9.97], "Al149": [-0.09, -0.09, -10.41], "O105": [0.52, 1.49, -10.8], "O225": [-1.4, -5.09, -9.71], "O130": [-0.18, -0.57, -12.11]}}, "change of HSE06's formation energy in a cell of twice the area, eV": -0.02}, {"charge": "0", "formation_energy_eV": {"HSE06": 6.14, "r²SCAN": 5.96}, "in_HSE06": {"net_spin_moment_mu_B": 1, "atoms": [{"atom": "Zn271", "bonds_angstrom": {"O69": 1.874, "O252": 1.949, "O269": 1.972, "O97": 1.992}, "bond_angles_degrees": [86.8, 91.7, 95.4, 122.1, 125.5, 135.1], "iao_charge": 1.54}, {"atom": "O212", "bonds_angstrom": {"Al156": 1.863, "Al165": 1.869, "Al162": 1.97}, "bond_angles_degrees": [95.1, 119.4, 144.6], "iao_charge": -0.54, "iao_charge_in_the_clean_stack": -0.89}, {"atom": "O82", "bonds_angstrom": {"Al172": 1.884, "Al153": 1.912, "Al176": 2.116, "Al171": 2.149}, "bond_angles_degrees": [87.2, 89.9, 94.0, 96.3, 96.9, 173.5], "iao_charge": -0.87, "iao_charge_in_the_clean_stack": -0.87}, {"atom": "Al149", "bonds_angstrom": {"O105": 1.735, "O204": 1.757, "O134": 1.76, "O130": 1.781}, "bond_angles_degrees": [93.2, 93.7, 114.4, 115.9, 116.9, 118.1], "iao_charge": 1.3, "iao_charge_in_the_clean_stack": 1.29}, {"atom": "Al187", "bonds_angstrom": {"O92": 1.771, "O99": 1.79, "O251": 1.795, "O97": 1.907}, "bond_angles_degrees": [84.9, 88.6, 114.9, 116.0, 118.3, 122.8], "iao_charge": 1.3, "iao_charge_in_the_clean_stack": 1.3}, {"atom": "O249", "bonds_angstrom": {"Al185": 1.822, "Al158": 1.828, "Al159": 1.99}, "bond_angles_degrees": [102.6, 111.3, 115.7], "iao_charge": -0.89, "iao_charge_in_the_clean_stack": -0.86}], "new_bonds_angstrom": {"O69–Zn271": 1.87, "O82–Al176": 2.12, "O97–Al187": 1.91, "O97–Zn271": 1.99, "Al165–O269": 2.21, "O252–Zn271": 1.95, "O269–Zn271": 1.97}, "broken_bonds_angstrom": {"O82–Al149": 2.6, "Al187–O249": 2.57}, "largest_move_of_a_host_atom_angstrom": {"within 5 Å": 0.52, "beyond": 0.24}, "hirshfeld_spins": {"O212": 0.61, "O269": 0.2, "O196": 0.09}, "hyperfine_couplings_MHz": [{"atom": "O212", "isotope": "O-17", "isotropic": -50.0, "principal_values": [-267.3, 57.8, 59.6]}, {"atom": "O269", "isotope": "O-17", "isotropic": -52.6, "principal_values": [-127.7, -15.3, -14.8]}, {"atom": "O196", "isotope": "O-17", "isotropic": -14.9, "principal_values": [-49.8, 2.5, 2.7]}, {"atom": "Al156", "isotope": "Al-27", "isotropic": -21.9, "principal_values": [-23.9, -23.4, -18.4]}], "included_correction_for_periodic_images_eV": -0.01, "near_atoms_angstrom": {"Zn271": [0.0, 0.0, 0.0], "O69": [1.0, 1.21, 1.03], "O252": [0.54, -1.5, 1.13], "O269": [0.02, -0.12, -1.97], "O97": [-1.92, -0.52, -0.1], "O222": [-1.31, 1.93, -1.26], "Al165": [-2.18, 0.08, -1.85], "In27": [2.37, -0.25, 1.72], "Al162": [-0.01, 1.8, -2.47], "Ga9": [-2.8, -0.14, 1.58], "Zn51": [-0.22, -1.23, 2.97], "In26": [-0.14, 2.07, 2.56], "Al144": [1.21, -1.07, -2.88], "Al187": [-2.36, -2.34, -0.44], "O123": [1.74, 2.08, -2.1], "O235": [2.51, -1.58, -1.74], "O93": [-2.19, 1.41, 2.43], "O99": [-1.06, -3.53, -0.12], "O212": [-1.39, 0.74, -3.41], "O251": [-2.78, -1.77, -2.08], "O92": [-3.59, -2.23, 0.83], "Al156": [-1.59, 0.94, -5.25], "Al159": [-4.46, -2.45, -2.47], "O249": [-4.1, -4.02, -1.3], "Al176": [1.13, 0.22, -5.83], "Al185": [5.27, -4.32, -0.53], "Al158": [-3.48, 5.49, -2.15], "Al171": [-1.26, -0.58, -7.67], "O82": [0.75, 0.15, -7.91], "Al172": [1.35, -1.61, -8.19], "Al153": [2.44, 0.99, -8.16], "O134": [-1.58, -0.11, -9.44], "O204": [1.15, -1.27, -9.96], "Al149": [-0.08, -0.09, -10.36], "O105": [0.49, 1.5, -10.77], "O130": [-0.18, -0.59, -12.07]}}, "higher_forms_without_the_electronic_search": {"HSE06": [{"eV_higher": 0.03, "net_spin_moment_mu_B": 1, "new_bonds_angstrom": {"O69–Zn271": 1.88, "O82–Al176": 2.11, "O97–Al187": 1.89, "O97–Zn271": 1.99, "O252–Zn271": 1.97, "O269–Zn271": 1.91}, "broken_bonds_angstrom": {"O82–Al149": 2.61, "O123–Al142": 2.61, "Al146–O213": 2.52, "Al187–O249": 2.61}}], "r²SCAN": [{"eV_higher": 0.14, "net_spin_moment_mu_B": 1, "new_bonds_angstrom": {"O69–Zn271": 1.88, "O82–Al176": 2.12, "O97–Al187": 1.89, "O97–Zn271": 1.99, "O252–Zn271": 1.97, "O269–Zn271": 1.91}, "broken_bonds_angstrom": {"O82–Al149": 2.59, "O123–Al142": 2.5, "Al187–O249": 2.6}}]}}, {"charge": "−1", "formation_energy_eV": {"HSE06": 7.14, "HISS": 7.94, "r²SCAN": 6.3}, "in_HSE06": {"net_spin_moment_mu_B": 0, "atoms": [{"atom": "Zn271", "bonds_angstrom": {"O269": 1.873, "O69": 1.881, "O252": 1.969, "O97": 2.014}, "bond_angles_degrees": [88.6, 91.3, 95.5, 119.4, 124.9, 136.0], "iao_charge": 1.54}, {"atom": "Al187", "bonds_angstrom": {"O92": 1.777, "O251": 1.787, "O99": 1.796, "O97": 1.875}, "bond_angles_degrees": [86.7, 89.6, 113.9, 117.5, 117.9, 122.3], "iao_charge": 1.3, "iao_charge_in_the_clean_stack": 1.3}, {"atom": "O249", "bonds_angstrom": {"Al185": 1.808, "Al158": 1.819, "Al159": 1.997}, "bond_angles_degrees": [103.1, 111.6, 115.6], "iao_charge": -0.89, "iao_charge_in_the_clean_stack": -0.86}], "new_bonds_angstrom": {"O69–Zn271": 1.88, "O97–Al187": 1.88, "O97–Zn271": 2.01, "O252–Zn271": 1.97, "O269–Zn271": 1.87}, "broken_bonds_angstrom": {"Al187–O249": 2.64}, "largest_move_of_a_host_atom_angstrom": {"within 5 Å": 0.57, "beyond": 0.25}, "included_correction_for_periodic_images_eV": 0.09, "near_atoms_angstrom": {"Zn271": [0.03, 0.03, 0.04], "O269": [0.17, -0.12, -1.82], "O69": [1.03, 1.22, 1.1], "O97": [-1.91, -0.5, -0.11], "O252": [0.56, -1.49, 1.17], "O222": [-1.29, 1.92, -1.26], "Al165": [-2.12, 0.11, -1.93], "In27": [2.4, -0.25, 1.71], "Al162": [-0.05, 1.71, -2.54], "Ga9": [-2.77, -0.13, 1.56], "Zn51": [-0.21, -1.23, 2.99], "Al144": [1.22, -1.07, -2.81], "Al187": [-2.32, -2.3, -0.44], "In26": [-0.14, 2.09, 2.58], "O123": [1.71, 2.12, -2.14], "O235": [2.58, -1.62, -1.76], "O93": [-2.19, 1.42, 2.44], "O99": [-1.04, -3.51, -0.12], "O251": [-2.76, -1.78, -2.09], "O92": [-3.58, -2.22, 0.82], "Al159": [-4.44, -2.44, -2.47], "O249": [-4.1, -4.03, -1.3], "Al158": [-3.47, 5.49, -2.16], "Al185": [5.28, -4.33, -0.55]}}, "change of HSE06's formation energy in a cell of twice the area, eV": -0.05, "higher_forms_without_the_electronic_search": {"HSE06": [{"eV_higher": 0.17, "net_spin_moment_mu_B": 0, "new_bonds_angstrom": {"O69–Al148": 1.93, "O69–Zn271": 1.91, "O97–Al187": 1.88, "O97–Zn271": 2.03, "Al165–O269": 2.2, "O252–Zn271": 1.99, "O269–Zn271": 1.89}, "broken_bonds_angstrom": {"O94–Al148": 3.0, "Al187–O249": 2.66}}], "r²SCAN": [{"eV_higher": 0.17, "net_spin_moment_mu_B": 0, "new_bonds_angstrom": {"O69–Al148": 1.94, "O69–Zn271": 1.91, "O97–Al187": 1.88, "O97–Zn271": 2.03, "Al165–O269": 2.17, "O252–Zn271": 1.99, "O269–Zn271": 1.89}, "broken_bonds_angstrom": {"O94–Al148": 2.98, "Al187–O249": 2.66}}]}}], "to_add_to_HSE06's_formation_energies_eV": {"with Al from amorphous Al₂O₃ that is in equilibrium with the element O": -7.49}, "charges_tried_and_not_held": {"HISS": {"0": "the charge or a change of bonds went elsewhere in the stack"}, "r²SCAN": {"+1": "a hole lay in the stack's own filled states, wholly or in part"}}, "agreement_of_the_functionals": {"levels_that_all_put_on_the_same_side_of_each_edge": "1 of 2", "largest_spread_of_a_level": "1.62 eV, or 57% of HSE06's gap of amorphous InGa₃Zn₂O₈", "values_of_U_of_one_sign": "1 of 1", "formation_energies_of_one_sign": "3 of 3"}, "run_times": ["r²SCAN relaxation in our DFT code, 13 runs (270 atoms): 85 to 891 s each on 16 vCPUs (AMD EPYC, AMD EPYC 9755, Intel Xeon).", "search of the defect's forms with the learned potential PET-MAD, 2 runs (270 atoms): 337 to 446 s each on 16 vCPUs (AMD EPYC).", "r²SCAN single point with a search for lower states in our DFT code, 3 runs (270 atoms): 137 to 384 s each on 16 vCPUs (AMD EPYC).", "r²SCAN rough single points on the proposed forms in our DFT code, 2 runs (270 atoms): 120 to 244 s each on 16 vCPUs (AMD EPYC 9R45, Intel Xeon).", "relaxations with a learned potential, and not DFT, 4 runs (270 atoms): 10 to 16 s each on one shared H100.", "HSE06 relaxation in our DFT code, 2 runs (270 to 540 atoms): 25 to 29 s each on one H200.", "HSE06 single point with a search for lower states in our DFT code (270 atoms): 588 s on 32 vCPUs (AMD EPYC).", "HSE06 relaxation in our DFT code, 3 runs (270 atoms): 805 to 1,024 s each on 32 vCPUs (AMD EPYC, Intel Xeon).", "HSE06 relaxation in our DFT code, 3 runs (270 atoms): 424 to 1,799 s each on 16 vCPUs (AMD EPYC).", "HSE06 single point with a search for lower states in our DFT code, 3 runs (270 atoms): 37 to 49 s each on one H100.", "HISS single point with a search for lower states in our DFT code, 3 runs (270 atoms): 51 to 58 s each on one H100.", "HISS single point with a search for lower states in our DFT code (270 atoms): 559 s on 32 vCPUs (AMD EPYC).", "TASK single point with a search for lower states in our DFT code, 3 runs (270 atoms): 13 to 15 s each on one H100.", "TASK single point with a search for lower states in our DFT code (270 atoms): 145 s on 16 vCPUs (AMD EPYC).", "r²SCAN relaxation in our DFT code (270 atoms): 13 s on one H100.", "HSE06 relaxation in our DFT code, 3 runs (540 atoms): 46 to 112 s each on one H100."]}